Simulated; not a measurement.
{"reaction": "SiH3F → SiH2F + H", "what": "Loss of H from fluorosilane as a radical, in the gas", "about": "Each species is calculated as one uncharged molecule in vacuum, in its lowest form found, whatever its form in a real solid, liquid or vapour. Molecules are chosen to fill series, and some have never been made.", "series": ["Loss of H from MH3F as a radical, in the gas", "Loss of X from SiFX3 as a radical, in the gas", "Loss of H from SiH3Z as a radical, in the gas", "Loss of H from SiHₙF₄₋ₙ as a radical, in the gas"], "method": {"program": "The DFT code, in Gaussian basis sets, with all electrons and scalar relativity (X2C).", "structures": "Shapes, conformers and spins were searched with the learned potential OrbMol-v2. The lowest few of each spin were then relaxed in PBE0-D3(BJ), which also gave the harmonic vibrations. That used x2c-TZVPPall on C and H, and the energies' basis on other atoms.", "energies": "Single points on those structures, each with a search for lower electronic states, in x2c-TZVPPall (quadruple zeta from K on) with added diffuse functions, and with no counterpoise correction. Open shells are unrestricted, and so is a singlet where that lowers it. Each species has the spin that is lowest in ωB97M-V, which is the main method. ωB97M(2) is a double hybrid.", "CCSD(T)": "On restricted Hartree–Fock orbitals, in x2c-TZVPPall, plus MP2's change on going to x2c-QZVPPall with added diffuse functions. Hf to Hg instead have cc-pwCVTZ-PP and cc-pwCVQZ-PP, with core potentials. The valence is correlated, with any shells just under it, and the rest is frozen. It isn't extrapolated to a complete basis.", "thermal_terms": "An ideal gas at 1 bar, of rigid rotors with PBE0-D3(BJ)'s unscaled harmonic vibrations. The entropy of modes under about 100 cm⁻¹ is damped by Grimme's formula. Only one conformer counts, so entropies and free energies of floppy molecules are rough. All the methods share these terms, and the spin–orbit shift.", "charges_and_bond_orders": "Intrinsic charges and spin populations come from the DFT code's own form of intrinsic atomic orbitals, and bond orders are Wiberg–Mayer indices in similar orbitals.", "spin_orbit_coupling": "Only degenerate radicals' first-order lowering is counted, from their PBE0 orbitals, or for a free atom from the DFT code's built-in PBE atom."}, "check_against_measurements": "On 36 measured main-group bond enthalpies (nearly all to H, halogens or alkyls, and none of them to Ga or In), ωB97M-V is off by a mean of 10 kJ/mol (3.1%), and passes the marks that were set beforehand. Its changes between like molecules are 18% off, and 40 of the 40 clear ones have the right sign. The other methods' mean errors are PBE0-D3(BJ) 4.7% on 39, r²SCAN-D4 5.4% on 39, ωB97M(2) 3.3%, CCSD(T) 3.3% on 38. Cases that the two ωB97M functionals were probably fitted to don't count for those.", "check_of_the_search": "Of 139 random reactions that were searched again, with 2.5 times the effort and other random starts, 0 of 263 species and 2 of 32 saddles came out over 4 kJ/mol lower. The largest fall in a barrier was 41 kJ/mol (13%). The reaction enthalpies moved by a mean of 0.1 kJ/mol (0.04%). That leaves out 1 whose repeat hadn't ended.", "products_less_reactants": {"enthalpy_at_298_K_kJ_per_mol": {"ωB97M-V": 395.2, "PBE0-D3(BJ)": 372.8, "r²SCAN-D4": 374.3, "ωB97M(2)": 395.0, "CCSD(T)": 394.9}, "agreement": "The 5 values agree on its sign. They span 22 kJ/mol, or 6% of ωB97M-V's.", "its_parts_kJ_per_mol": {"ωB97M-V electronic energy": 414.9, "spin–orbit shift": 0.0, "PBE0-D3(BJ) zero-point energy": -25.6, "heating to 298 K": 6.0}, "PBE0-D3(BJ)_entropy_at_298_K_J_per_mol_K": 126, "ωB97M-V_Gibbs_energy_at_1_bar_kJ_per_mol": {"298 K": 358, "500 K": 331, "700 K": 304}, "D3(BJ)_dispersion's_part_of_PBE0's_value_kJ_per_mol": 0.9}, "the_broken_bond_in_PBE0-D3(BJ)": {"ligand": "H", "distances_Å": {"Si–H": 1.481}, "bond_order": 0.93, "relaxed_force_constant_N_per_m": 290, "ligand's_intrinsic_charge_e": -0.15, "ligand's_Bader_charge_e": -0.67, "electronic_energy_to_part_the_unrelaxed_fragments_kJ_per_mol": 392, "their_relaxation_afterwards_kJ_per_mol": {"the rest": 0, "the ligand": 0}}, "ceilings_on_the_rate": {"method": "A rough ceiling, as no path was searched: the equilibrium constant, times the rate at which the two products would rejoin if every collision of hard spheres 5 Å across did so, and at most kT/h. A barrier to rejoining, a change of spin or the need to line up makes the real rate lower, perhaps by powers of ten. It's the forward rate alone, in the high-pressure limit, so a small molecule at a reactor's pressure can be far slower, and a surface far faster. The rates aren't checked against measurements, and an error of 10 kJ/mol changes one 8-fold at 300 °C. The methods share their entropies, whose error can be tenfold too, and isn't in the spread.", "200 °C": {"log10_of_the_rate_per_s": {"ωB97M-V": -26.4, "PBE0-D3(BJ)": -23.9, "r²SCAN-D4": -24.1, "ωB97M(2)": -26.4, "CCSD(T)": -26.4}, "spread_across_methods_in_powers_of_ten": 2.5, "in_ωB97M-V": {"set_by": "the products' parting", "ΔH_kJ_per_mol": 398, "log10_of_the_prefactor_of_exp(−ΔH/RT)_per_s": 17.5}}, "300 °C": {"log10_of_the_rate_per_s": {"ωB97M-V": -18.8, "PBE0-D3(BJ)": -16.7, "r²SCAN-D4": -16.8, "ωB97M(2)": -18.7, "CCSD(T)": -18.7}, "spread_across_methods_in_powers_of_ten": 2.0, "in_ωB97M-V": {"set_by": "the products' parting", "ΔH_kJ_per_mol": 399, "log10_of_the_prefactor_of_exp(−ΔH/RT)_per_s": 17.6}}, "400 °C": {"log10_of_the_rate_per_s": {"ωB97M-V": -13.4, "PBE0-D3(BJ)": -11.6, "r²SCAN-D4": -11.8, "ωB97M(2)": -13.4, "CCSD(T)": -13.4}, "spread_across_methods_in_powers_of_ten": 1.7, "in_ωB97M-V": {"set_by": "the products' parting", "ΔH_kJ_per_mol": 400, "log10_of_the_prefactor_of_exp(−ΔH/RT)_per_s": 17.6}}}, "species": [{"species": "SiH3F", "name": "fluorosilane", "formula": "H3FSi", "spin": "singlet", "starts_relaxed": {"by the learned potential": 16, "by DFT, until clearly higher": 3}, "in_PBE0-D3(BJ)": {"bonds_to_the_centre": [{"ligand": "H", "count": 3, "distances_Å": {"Si–H": 1.481}, "bond_order": 0.93, "relaxed_force_constant_N_per_m": 290, "ligand's_intrinsic_charge_e": -0.15}, {"ligand": "F", "count": 1, "distances_Å": {"Si–F": 1.601}, "bond_order": 0.66, "relaxed_force_constant_N_per_m": 518, "ligand's_intrinsic_charge_e": -0.57}], "angles_degrees": {"F–Si–H": [108], "H–Si–H": [111]}, "centre's_charge_e": {"intrinsic": 1.01, "Bader": 2.88}, "dipole_moment_D": 1.3, "highest_filled_level_eV": -9.79, "orbital_gap_eV": 9.32, "zero_point_energy_kJ_per_mol": 71.4, "entropy_at_298_K_J_per_mol_K": 239, "strongest_harmonic_infrared_bands_[cm⁻¹,km/mol]": [[717, 103], [871, 65], [954, 155], [979, 183], [2250, 287]], "atoms_Å": "Si 0.000 0.000 0.000; H 0.004 1.118 -0.970; H -0.949 0.270 1.104; H 1.362 -0.237 0.529; F -0.480 -1.324 -0.762"}}, {"species": "SiH2F", "name": "fluorodihydridosilicon", "formula": "H2FSi", "spin": "doublet", "⟨S²⟩_in_ωB97M-V": 0.751, "starts_relaxed": {"by the learned potential": 16, "by DFT, until clearly higher": 3}, "in_PBE0-D3(BJ)": {"bonds_to_the_centre": [{"ligand": "H", "count": 2, "distances_Å": {"Si–H": 1.489}, "bond_order": 0.94, "relaxed_force_constant_N_per_m": 274, "ligand's_intrinsic_charge_e": -0.13}, {"ligand": "F", "count": 1, "distances_Å": {"Si–F": 1.604}, "bond_order": 0.71, "relaxed_force_constant_N_per_m": 506, "ligand's_intrinsic_charge_e": -0.56}], "angles_degrees": {"F–Si–H": [108], "H–Si–H": [111]}, "centre's_charge_e": {"intrinsic": 0.81, "Bader": 2.17}, "centre's_intrinsic_spin_population": 0.89, "dipole_moment_D": 1.2, "highest_filled_level_eV": -6.58, "orbital_gap_eV": 3.98, "zero_point_energy_kJ_per_mol": 45.8, "entropy_at_298_K_J_per_mol_K": 250, "strongest_harmonic_infrared_bands_[cm⁻¹,km/mol]": [[785, 59], [868, 114], [918, 80], [2169, 45], [2212, 144]], "atoms_Å": "Si 0.000 0.000 0.000; H -0.956 0.689 0.909; H -0.046 0.571 -1.374; F 1.479 0.228 0.578"}}, {"species": "H", "name": "hydrogen atom", "formula": "H", "smiles": "[H]", "spin": "doublet", "⟨S²⟩_in_ωB97M-V": 0.75}], "run_times": ["search over shapes, conformers and spins, with the learned potential OrbMol-v2, 2 runs (4 to 5 atoms): 9 to 14 s each on 4 vCPUs (AMD EPYC, Intel Xeon).", "PBE0-D3(BJ) relaxations and vibrations, in the DFT code, 3 runs (1 to 5 atoms): 4 to 32 s each on 4 vCPUs (AMD EPYC, Intel Xeon).", "single points in four functionals, with PBE0's charges and bond orders, in the DFT code, 3 runs (1 to 5 atoms): 7 to 16 s each on 4 vCPUs (AMD EPYC, Intel Xeon).", "CCSD(T) in a triple-zeta basis, and MP2 in a quadruple-zeta one, in the DFT code, 3 runs (1 to 5 atoms): 2 to 10 s each on 4 vCPUs (AMD EPYC).", "PBE0-D3(BJ) single points of the two unrelaxed fragments, in the DFT code (4 atoms): 8 s on 4 vCPUs (AMD EPYC)."]}